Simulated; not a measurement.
{"formula": "La4ScMg", "space_group": "P4/mmm", "property": "magnetic moments under pressure", "method": {"name": "r²SCAN, from cells of slightly less and more volume with the shape and atoms relaxed, at 0 K", "program": "dft", "known_error": "In our tests of r²SCAN on three strongly magnetic metals, the net moment's fall with pressure was within 12% of the measured one in two of them, but three times too small in YFe₂, and in 29 crystals whose d ln m/d ln V was 1 or more, another meta-GGA found no magnetic order in half, and typically differed by a factor of two in the rest."}, "notes": ["The remaining notes are on the crystal's structure and ground state.", "r²SCAN can give a metal moments that are too large, or that the real one lacks, and can choose the wrong order."], "structure": {"cell": {"a": 3.737, "c": 14.409}, "sites": [["La", "2g", 0, 0, 0.3438], ["La", "2h", 0.5, 0.5, 0.1644], ["Sc", "1a", 0, 0, 0], ["Mg", "1d", 0.5, 0.5, 0.5]], "relaxed_in": "r²SCAN", "starting_structure": "a calculated one from the Alexandria database"}, "values": {"log_moment_slope_with_log_volume": 2.13, "hydrostatic_bulk_modulus_GPa": 27.3}, "ground_state": {"method": "r²SCAN", "program": "dft", "energy_above_hull_meV_per_atom": 52, "magnetic_order": "ferromagnetic"}, "notes_on_the_results": {"notes": ["With 2% less and more volume (steps of 0.02 in ln V), and the shape and atoms relaxed, in the same magnetic order, the pressure changes by +0.56 and −0.53 GPa, which is a bulk modulus of 27.3 GPa. Each 1% of volume changes a by 0.42% and c by 0.17%.", "The integral of the spin density's size, which is 0.54 μB per atom, changes by −4.42% when squeezed and by +4.11% when stretched, so d ln m/d ln V is 2.13. The net moment changes by +0.021 and −0.024 μB per formula unit."]}, "run_times": {"this_property": ["r²SCAN relaxation in a fixed cell, 5 runs (6 atoms, 484 k-points, spin-polarised): from 23 s (1 step) to 56 s (4 steps) on 16 vCPUs, summing to 3.2 min."]}}